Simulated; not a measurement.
{"formula": "CaZrTi2O7", "space_group": "C2/c", "property": "band gap", "method": {"name": "HSE06, without phonons or spin–orbit coupling, but for the values that name the coupling", "program": "dft"}, "notes": ["HSE06's band edges were sought on its k-mesh, at points where the ground state's bands lie at or near their edges, and where its own levels pointed to a narrower gap. So a place that symmetry doesn't fix is usually taken from those bands, and is only rough.", "Coordinates of k are in the reciprocal axes of the conventional cell."], "caution": "The crystal's structure or ground state is in some doubt; see the notes after the results.", "values": {"band_gap_eV": 4.6, "gap_type": "indirect", "valence_top_at": "zone-boundary point k = (1, 0, 0)", "conduction_bottom_at": "near k = (1, 0.27, 0)", "least_direct_gap_eV": 4.65, "least_direct_gap_at": "zone-boundary point k = (1, 0, 0)", "band_gap_with_spin_orbit_eV": 4.6}, "structure": {"cell": {"a": 12.428, "b": 7.298, "c": 11.396, "beta": 100.54}, "sites": [["Ca", "8f", 0.1281, 0.1255, 0.0081], ["Zr", "8f", 0.1239, 0.3786, 0.4756], ["Ti", "4e", 0, 0.0367, 0.25], ["Ti", "4e", 0, 0.622, 0.25], ["Ti", "8f", 0.2458, 0.3625, 0.2453], ["O", "8f", 0.0023, 0.3784, 0.5816], ["O", "8f", 0.0288, 0.1359, 0.3983], ["O", "8f", 0.1007, 0.1617, 0.7796], ["O", "8f", 0.1142, 0.4512, 0.2922], ["O", "8f", 0.1928, 0.1314, 0.2199], ["O", "8f", 0.2075, 0.4151, 0.0715], ["O", "8f", 0.209, 0.1706, 0.5823]], "relaxed_in": "r²SCAN", "starting_structure": "a calculated one from the Open Quantum Materials Database"}, "ground_state": {"method": "r²SCAN", "program": "dft", "energy_above_hull_meV_per_atom": 7, "band_gap_eV": 3.4, "magnetic_order": "none"}, "notes_on_the_results": {"notes": ["At their nearest, the two edges' k-points lie 0.23 Å⁻¹ apart.", "Spin–orbit coupling doesn't change the gap in r²SCAN on this structure, and so is taken not to change HSE06's.", "The remaining notes are on the crystal's structure and ground state.", "The crystal lies 7 meV per atom above another structure of this formula, one from the Materials Project in space group P-1."], "on_the_method": {"known_error": "In our tests on 35 oxides of early transition metals to which it gave over 4 eV, HSE06's gap was always wider than the measured one, mostly an edge of absorption, by 1.0 eV on average."}}, "run_times": {"this_property": ["HSE06 single point with band energies (44 atoms, 15 k-points, bands at 6 k-points): 40 s on 16 vCPUs (AMD EPYC).", "r²SCAN+SOC single point with band energies (44 atoms, 24 k-points, with a search for the band edges over many further k-points): 53 s on 16 vCPUs (AMD EPYC).", "Together these used 25 vCPU-minutes.", "Of these, the runs added for a study of the band edges with spin–orbit coupling (methods run: r²SCAN+SOC) used 14 vCPU-minutes.", "A calculation may also rest on runs that weren't added for it."]}}